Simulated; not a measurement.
{"formula": "Li5Mn3O8", "space_group": "P1", "property": "orbital make-up of the electronic states", "method": {"name": "r²SCAN+U (U = 1.7 eV on Mn), with Löwdin's projections of the states", "program": "our DFT code", "known_error": "In our tests on eleven compounds of Cr to Ni, VASP's U, which acts on other orbitals than our DFT code's, gave the d states 1 to 9 points more of the valence edge, in one made the lowest empty state another band's, and moved the d states' centre up by up to 0.4 eV and the anion's p down by up to 0.6 in the five where those were compared, while another choice of orbitals often changes a share by 10 to 60% of itself."}, "notes": ["Our DFT code projects the states on free atoms' orbitals, made orthogonal by Löwdin's method, and our own script averages over energy, so counts and shares are approximate.", "A shell's centre is the mean energy of the middle 80% of its filled states, over all its element's atoms, and its marks are the means around their 10% and 90% points. Its count includes its share of the bonds, so a formally empty shell has one too.", "What a shell has below the lowest energy that is counted, as in the 2s bands of N, O and F, is left out, so its count can be short.", "Energies are from the valence-band top, and states are counted down to −12 eV. A shell may have gaps between its marks, so its centre is a mean and needn't be a level. Weight in a distant band can pull a mark far out, and the centre too.", "The U lowers the filled states of the shell that it acts on and raises the empty ones, so these figures depend on its size.", "The shares of the highest filled and the lowest empty state are means over any states that are degenerate with them. Those within 0.3 eV can differ, since a flatter band nearby can outweigh that state.", "The rest of the states lies in shells that aren't named, such as most elements' outer s, or in no orbital, as between the atoms. Most metals' empty p shells aren't projected on, so their neighbours' counts and shares take in part of that weight.", "The remaining notes are on the crystal's structure and ground state.", "In our tests on oxides, the gap in r²SCAN with a U missed measured ones by 0.5 eV on average, and was about as often too wide as too narrow.", "r²SCAN+U can choose the wrong magnetic order, or give one to a crystal that really has none."], "caution": "The crystal's structure or ground state is in some doubt; see the notes after the results.", "structure": {"cell": {"a": 4.915, "b": 4.999, "c": 5.846, "alpha": 91.32, "beta": 91.3, "gamma": 108.51}, "sites": [["Li", "1a", 0, 0, 0], ["Li", "1a", -0.0009, 0.493, 0.7628], ["Li", "1a", 0.0022, 0.0053, 0.5312], ["Li", "1a", 0.4828, 0.9887, 0.7776], ["Li", "1a", 0.5112, 0.0043, 0.2616], ["Mn", "1a", 0.0061, 0.51, 0.2577], ["Mn", "1a", 0.5002, 0.5019, 0.5167], ["Mn", "1a", 0.5009, 0.499, 0.0037], ["O", "1a", 0.2515, 0.7334, 0.4949], ["O", "1a", 0.2535, 0.7212, 0.0289], ["O", "1a", 0.2658, 0.2902, 0.2543], ["O", "1a", 0.2664, 0.2533, 0.7848], ["O", "1a", 0.7126, 0.7245, 0.7727], ["O", "1a", 0.7522, 0.2805, 0.025], ["O", "1a", 0.7682, 0.2908, 0.4846], ["O", "1a", 0.7679, 0.7388, 0.2386]], "relaxed_in": "r²SCAN+U (U = 1.7 eV on Mn)", "starting_structure": "a calculated one from the Alexandria database"}, "values": {"filled_shells": {"Mn 3d": {"electrons_per_atom": 4.8, "centre_eV": -4.68, "lower_mark_eV": -6.9, "upper_mark_eV": -2.0}, "O 2p": {"electrons_per_atom": 5.1, "centre_eV": -3.8, "lower_mark_eV": -6.2, "upper_mark_eV": -1.8}}, "shares_within_0.3_eV_of_the_valence_band_top_percent": {"O 2p": 54, "Mn 3d": 43, "the rest": 4}, "shares_within_0.3_eV_of_the_conduction_band_bottom_percent": {"Mn 3d": 56, "O 2p": 36, "the rest": 8}, "shares_of_the_highest_filled_state_percent": {"O 2p": 56, "Mn 3d": 41, "the rest": 4}, "shares_of_the_lowest_empty_state_percent": {"Mn 3d": 55, "O 2p": 34, "the rest": 10}}, "ground_state": {"method": "r²SCAN+U", "program": "our DFT code", "energy_above_hull_meV_per_atom": 30, "magnetic_order": "antiferromagnetic"}, "notes_on_the_results": {"notes": ["The remaining notes are on the crystal's structure and ground state.", "The electrons with a U may settle in several states, and this is the lowest that a search found in this cell."]}, "run_times": {"this_property": ["Our DFT code, r²SCAN+U single point with density of states (32 atoms, 75 k-points, 700-point k-mesh for the density of states, spin-polarised): 14 min on 16 vCPUs (Intel Xeon)."]}}